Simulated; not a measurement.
{"material": "amorphous SiO₂/largely crystalline HfO₂ with an oxide layer of 50% Ba and 50% Th", "family": "dipole layers between amorphous silica and largely crystalline hafnia", "design": {"dopant": "Ba", "codopant": "Th", "share": 50}, "added_cations_1e14_per_cm2": {"Ba": 3.63, "Th": 3.63}, "method": "Learned potentials made this structure. NEP89 quenched the two films, and PET-MAD relaxed them, and then, with every mass set to 25 u, melted the middle of the stack at 5000 K, held it at 3200 K for 4.5 ps, cooled it to 1400 K in 9 ps and then to 100 K, and relaxed it. r²SCAN at 500 eV (PAW, Γ point, dipole correction) then relaxed it for up to 12 steps, towards 0.12 eV/Å. Atoms tagged 0 stayed where the potentials put them, and those tagged 2 moved as one body. The undoped stacks' and crystalline oxides' values were calculated beforehand in the DFT code, with the same PAW files. A threshold shift is the vacuum step of a blank, which is the same stack with a layer of HfO₂, less this stack's.", "check_against_measurements": "This method missed its check: for six elements, differences between mean shifts were 0.32 V off, where 0.25 was allowed and predicting no change gives 0.44. That supports a large change's direction, and not its size. The other quantities are unchecked. No measured shift was compared for Ba. No measured shift was compared for Th.", "limits": "There is no silicon channel, gate metal or fixed charge, and the layer was put at the interface by hand. The potentials have no explicit long-range electrostatics. PET-MAD's energies favour large dipoles more than r²SCAN's do, so it probably exaggerates differences between layers. The slab's free faces can set its gap. The melt's height is fixed by an assumed volume for each oxide, which the added thickness mostly repeats.", "note": "This is one small glass. Its step scatters from glass to glass by 0.6 to 1.2 V, depending on the layer, so only the mean of many is a prediction. A state's shares are as the DFT code divides it among the atoms, and another division would give other shares.", "zero_of_the_shifts": "The blank only adds HfO₂ to HfO₂, which should shift nothing, yet its vacuum step lies 0.26 ± 0.05 V from that of the stack with no layer, for an unknown cause. So the zero of these shifts is unsure by about that much, and those from the blank were mostly more negative than the measured ones.", "threshold_shift_of_all_cells_V": {"mean": -1.018, "standard_error": 0.074, "cells": 128, "mean_from_the_stack_with_no_layer": -0.753}, "r2SCAN": {"vacuum_step_hafnia_less_silica_eV": -0.963, "slab_gap_eV": 3.894, "highest_filled_state_shares": {"Si": 0.0, "O": 0.85, "Hf": 0.01, "Ba": 0.04, "Th": 0.11}, "lowest_empty_state_shares": {"Si": 0.0, "O": 0.39, "Hf": 0.61, "Ba": 0.0, "Th": 0.0}, "threshold_shift_V": -0.581, "largest_force_left_eV_per_angstrom": 0.115, "dopants": {"Ba": {"effective_coordination_number": 5.08, "oxygen_bond_angstrom": 2.693, "share_of_its_oxygens_on_Si": 0.4, "share_of_its_oxygens_on_Hf": 0.5}, "Th": {"effective_coordination_number": 5.81, "oxygen_bond_angstrom": 2.329, "share_of_its_oxygens_on_Si": 0.37, "share_of_its_oxygens_on_Hf": 0.47}}, "Si_O_Si_bridges": 44, "oxygens_on_one_Si": 9, "O_O_bonds": 0}, "structure_from_the_learned_potentials": {"cell_angstrom": [10.5, 10.5, 30.0], "elements": "Si O Si Si Si O O O O Si O O Si O O O O O Si O O Si O O Si Si O Si O Si O O O O Si O O Si O Si O O O Si Si O Si Si Si O Si O O O Si O O O O O O O O Si O O O O O Si O O Hf O Hf O O O O O O Hf O O O Hf Hf O Hf O O Hf Hf Hf O O Hf O Hf O O Hf Hf Hf O Hf O O O Hf O O Hf Hf Hf O O O O O O Hf O O Hf O O O O O O O O O O Hf O O Hf Hf O O O O Ba Ba O O O Th O O O O O O Ba Th Th Ba O O Th O", "tags": "00001001110001000001110011011001110110111000011011000011100110111100100022121212221221212222211121112112212222112212212112211122222111111211111111111111111111111111", "positions_angstrom": [[8.664, 9.329, 6.364], [10.185, 8.838, 6.303], [7.684, 6.596, 6.217], [7.259, 2.282, 8.643], [7.827, 8.741, 11.742], [2.057, 10.131, 6.285], [5.978, 1.662, 7.849], [2.576, 5.627, 11.305], [4.304, 7.446, 12.053], [2.783, 2.368, 9.215], [9.453, 3.037, 5.37], [3.985, 9.291, 7.76], [4.941, 5.082, 6.39], [9.803, 10.127, 9.445], [10.035, 4.465, 7.619], [1.264, 8.725, 8.349], [8.048, 9.364, 7.884], [1.68, 3.224, 8.416], [7.469, 8.053, 8.683], [5.11, 1.479, 16.533], [3.554, 7.32, 9.555], [3.833, 0.454, 16.813], [6.226, 5.941, 5.874], [8.746, 0.332, 5.754], [5.244, 4.373, 9.315], [3.871, 6.431, 10.879], [8.416, 2.32, 7.528], [9.063, 0.611, 10.5], [4.144, 3.195, 9.512], [5.539, 1.998, 6.303], [4.389, 0.881, 6.033], [0.134, 5.904, 12.397], [0.049, 7.796, 10.498], [7.821, 1.425, 9.882], [3.386, 0.126, 7.074], [2.315, 1.945, 10.715], [0.493, 4.736, 10.102], [2.026, 5.938, 6.238], [8.462, 10.232, 11.722], [4.844, 8.988, 11.979], [6.726, 3.704, 9.245], [6.88, 1.986, 5.38], [7.811, 8.13, 5.616], [4.512, 8.522, 9.061], [0.859, 4.606, 8.533], [10.248, 1.532, 11.087], [1.23, 0.928, 11.432], [1.22, 8.806, 6.727], [1.153, 4.89, 11.588], [5.087, 5.372, 10.583], [9.922, 4.499, 5.99], [8.8, 5.603, 5.595], [1.813, 5.718, 7.838], [5.887, 7.891, 8.543], [10.331, 7.47, 12.089], [1.428, 3.791, 12.693], [6.407, 8.889, 12.475], [4.932, 5.23, 7.994], [3.539, 5.602, 5.772], [4.061, 9.946, 12.962], [1.506, 0.78, 12.986], [0.9, 5.006, 5.474], [4.806, 9.444, 10.392], [0.556, 9.128, 9.722], [7.759, 8.133, 10.249], [8.797, 7.754, 12.557], [4.967, 3.49, 6.079], [1.839, 7.519, 5.984], [1.525, 10.002, 10.672], [8.409, 1.913, 5.956], [7.998, 6.759, 7.831], [3.024, 1.074, 8.318], [6.374, 5.336, 23.104], [7.486, 3.586, 22.814], [4.992, 0.073, 20.415], [10.207, 0.084, 22.616], [8.163, 1.836, 17.234], [7.816, 1.837, 24.628], [3.336, 3.684, 19.066], [5.007, 1.833, 24.58], [10.206, 3.579, 22.612], [3.71, 0.083, 24.203], [2.714, 1.853, 17.353], [2.238, 0.082, 22.811], [7.487, 0.088, 22.814], [2.202, 8.915, 19.199], [1.122, 1.833, 23.093], [3.715, 1.716, 20.612], [1.124, 8.833, 23.095], [2.565, 8.834, 24.625], [2.565, 1.836, 24.619], [8.962, 3.583, 24.201], [1.124, 5.332, 23.094], [10.012, 3.426, 20.455], [0.849, 3.451, 18.964], [8.478, 3.85, 19.373], [6.375, 8.837, 23.102], [6.534, 0.042, 19.011], [9.955, 7.22, 20.488], [3.191, 7.092, 19.017], [4.958, 0.086, 22.62], [4.737, 7.053, 20.504], [10.413, 8.326, 16.912], [8.961, 0.086, 24.203], [7.818, 5.334, 24.63], [2.26, 1.845, 19.286], [10.259, 1.834, 24.572], [5.008, 5.335, 24.578], [2.236, 7.083, 22.812], [6.371, 1.836, 23.103], [0.602, 7.36, 18.852], [3.682, 8.961, 20.619], [3.71, 7.082, 24.204], [3.708, 3.583, 24.203], [10.178, 0.075, 20.574], [10.205, 7.082, 22.612], [5.008, 8.833, 24.575], [3.622, 10.497, 18.567], [2.565, 5.333, 24.624], [0.068, 9.663, 15.493], [6.182, 1.898, 20.952], [8.964, 7.084, 24.203], [7.818, 8.84, 24.629], [3.45, 5.379, 20.749], [2.072, 5.309, 19.216], [0.918, 0.134, 18.96], [4.957, 7.084, 22.619], [10.26, 5.332, 24.569], [4.957, 3.584, 22.62], [2.237, 3.585, 22.807], [10.26, 8.829, 24.571], [0.938, 8.83, 20.951], [4.6, 9.451, 16.408], [6.179, 8.765, 20.975], [2.885, 0.538, 15.435], [7.358, 8.528, 19.171], [0.512, 5.357, 20.775], [7.486, 7.087, 22.819], [7.387, 2.065, 19.005], [4.866, 3.674, 20.513], [5.983, 5.362, 20.968], [0.905, 1.819, 20.992], [5.72, 7.449, 18.725], [2.474, 5.367, 17.207], [7.108, 10.432, 15.915], [8.278, 5.092, 17.11], [8.906, 9.055, 20.459], [0.856, 8.317, 12.923], [10.266, 3.992, 15.652], [1.277, 5.222, 14.888], [8.389, 6.761, 19.455], [3.035, 3.774, 15.029], [10.205, 6.706, 15.952], [5.858, 3.369, 18.742], [2.801, 7.1, 14.92], [8.938, 1.572, 20.297], [3.584, 2.227, 13.173], [4.069, 7.247, 16.779], [4.269, 3.649, 16.858], [0.284, 1.671, 16.251], [5.459, 5.511, 16.43], [2.005, 8.672, 17.149], [2.159, 9.288, 14.354], [8.491, 8.815, 17.495]]}, "structure_after_r2SCAN": {"cell_angstrom": [10.5, 10.5, 30.0], "elements": "Si O Si Si Si O O O O Si O O Si O O O O O Si O O Si O O Si Si O Si O Si O O O O Si O O Si O Si O O O Si Si O Si Si Si O Si O O O Si O O O O O O O O Si O O O O O Si O O Hf O Hf O O O O O O Hf O O O Hf Hf O Hf O O Hf Hf Hf O O Hf O Hf O O Hf Hf Hf O Hf O O O Hf O O Hf Hf Hf O O O O O O Hf O O Hf O O O O O O O O O O Hf O O Hf Hf O O O O Ba Ba O O O Th O O O O O O Ba Th Th Ba O O Th O", "tags": "00001001110001000001110011011001110110111000011011000011100110111100100022121212221221212222211121112112212222112212212112211122222111111211111111111111111111111111", "positions_angstrom": [[8.664, 9.329, 6.364], [10.185, 8.838, 6.303], [7.684, 6.596, 6.217], [7.259, 2.282, 8.643], [7.902, 8.761, 11.727], [2.057, 10.131, 6.285], [5.978, 1.662, 7.849], [2.569, 5.711, 11.383], [4.352, 7.5, 12.032], [2.806, 2.387, 9.196], [9.453, 3.037, 5.37], [3.985, 9.291, 7.76], [4.941, 5.082, 6.39], [9.853, 10.17, 9.414], [10.035, 4.465, 7.619], [1.264, 8.725, 8.349], [8.048, 9.364, 7.884], [1.68, 3.224, 8.416], [7.469, 8.053, 8.683], [5.508, 2.018, 16.32], [3.549, 7.326, 9.554], [4.265, 0.966, 16.693], [6.226, 5.941, 5.874], [8.746, 0.332, 5.754], [5.254, 4.387, 9.317], [3.874, 6.467, 10.896], [8.416, 2.32, 7.528], [9.112, 0.646, 10.475], [4.173, 3.197, 9.46], [5.539, 1.998, 6.303], [4.389, 0.881, 6.033], [0.113, 5.925, 12.385], [0.163, 7.905, 10.614], [7.843, 1.439, 9.878], [3.386, 0.126, 7.074], [2.361, 2.025, 10.705], [0.534, 4.764, 10.105], [2.026, 5.938, 6.238], [8.522, 10.259, 11.689], [4.907, 9.04, 11.948], [6.735, 3.71, 9.244], [6.88, 1.986, 5.38], [7.811, 8.13, 5.616], [4.512, 8.522, 9.061], [0.859, 4.606, 8.533], [10.28, 1.588, 11.07], [1.281, 1.03, 11.425], [1.22, 8.806, 6.727], [1.153, 4.915, 11.619], [5.066, 5.373, 10.592], [9.922, 4.499, 5.99], [8.8, 5.603, 5.595], [1.813, 5.718, 7.838], [5.887, 7.891, 8.543], [10.452, 7.527, 12.197], [1.473, 3.816, 12.697], [6.468, 8.895, 12.424], [4.932, 5.23, 7.994], [3.539, 5.602, 5.772], [4.142, 10.067, 12.873], [1.576, 0.92, 12.974], [0.9, 5.006, 5.474], [4.84, 9.464, 10.354], [0.613, 9.189, 9.741], [7.831, 8.121, 10.238], [8.906, 7.865, 12.609], [4.967, 3.49, 6.079], [1.839, 7.519, 5.984], [1.572, 10.097, 10.674], [8.409, 1.913, 5.956], [7.998, 6.759, 7.831], [3.024, 1.074, 8.318], [6.927, 5.912, 23.078], [8.039, 4.162, 22.787], [5.527, 0.637, 20.379], [10.76, 0.66, 22.59], [8.654, 2.372, 17.221], [8.369, 2.413, 24.601], [3.875, 4.222, 19.006], [5.56, 2.41, 24.553], [10.759, 4.155, 22.585], [4.263, 0.66, 24.176], [3.197, 2.386, 17.265], [2.791, 0.659, 22.784], [8.04, 0.664, 22.788], [2.731, 9.49, 19.153], [1.675, 2.409, 23.066], [4.258, 2.264, 20.562], [1.677, 9.41, 23.069], [3.118, 9.411, 24.599], [3.118, 2.412, 24.592], [9.515, 4.16, 24.174], [1.677, 5.908, 23.068], [10.567, 3.993, 20.42], [1.387, 4.007, 18.922], [9.035, 4.406, 19.336], [6.928, 9.414, 23.076], [7.059, 0.601, 18.987], [10.499, 7.792, 20.481], [3.706, 7.658, 18.987], [5.511, 0.662, 22.593], [5.249, 7.61, 20.475], [10.845, 8.859, 16.995], [9.514, 0.662, 24.176], [8.371, 5.911, 24.603], [2.803, 2.404, 19.23], [10.812, 2.411, 24.546], [5.561, 5.911, 24.552], [2.789, 7.66, 22.785], [6.924, 2.413, 23.077], [1.122, 7.913, 18.844], [4.224, 9.536, 20.573], [4.263, 7.659, 24.177], [4.261, 4.16, 24.176], [10.73, 0.651, 20.551], [10.758, 7.659, 22.586], [5.561, 9.409, 24.549], [4.116, 11.057, 18.496], [3.118, 5.91, 24.598], [0.375, 10.188, 15.554], [6.73, 2.482, 20.92], [9.517, 7.66, 24.177], [8.371, 9.416, 24.603], [3.984, 5.924, 20.7], [2.606, 5.856, 19.167], [1.427, 0.701, 18.914], [5.51, 7.66, 22.593], [10.813, 5.908, 24.542], [5.51, 4.16, 22.594], [2.79, 4.162, 22.781], [10.813, 9.405, 24.545], [1.495, 9.411, 20.926], [5.107, 9.997, 16.377], [6.715, 9.33, 20.96], [3.24, 0.932, 15.368], [7.871, 9.053, 19.187], [1.064, 5.922, 20.746], [8.039, 7.663, 22.793], [7.931, 2.637, 19.002], [5.415, 4.237, 20.457], [6.519, 5.924, 20.939], [1.475, 2.39, 20.958], [6.24, 7.97, 18.711], [3.019, 5.902, 17.158], [7.584, 10.967, 15.948], [8.707, 5.681, 17.103], [9.465, 9.635, 20.39], [1.038, 8.179, 13.145], [10.735, 4.578, 15.713], [1.702, 5.786, 14.862], [8.914, 7.306, 19.501], [3.446, 4.293, 14.916], [10.754, 7.258, 16.015], [6.385, 3.915, 18.669], [3.261, 7.613, 14.926], [9.491, 2.144, 20.275], [3.692, 2.515, 13.157], [4.576, 7.805, 16.742], [4.735, 4.168, 16.752], [0.736, 2.231, 16.236], [5.915, 6.04, 16.379], [2.464, 9.224, 17.107], [2.32, 9.638, 14.356], [8.897, 9.281, 17.47]]}, "run_times": ["melt and quench of 2 cells with the learned potential PET-MAD, 64 runs (164 atoms): 2,105 to 6,146 s each on 4 vCPUs (AMD EPYC, Intel Xeon).", "r²SCAN relaxation, 128 runs (164 atoms): 163 to 2,644 s each on 16 vCPUs (AMD EPYC, Intel Xeon).", "HSE06 single point, 4 runs (164 atoms): 470 to 730 s each on 16 vCPUs (AMD EPYC, Intel Xeon)."]}